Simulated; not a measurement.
{"formula": "CsGd2Ag3Te5", "space_group": "Cmcm", "property": "Bader charges", "method": {"name": "r²SCAN+rVV10, with Bader's analysis of the density", "program": "our DFT code", "known_error": "In our tests on over 100 crystals, our DFT code's and VASP's mean charges of an element differed by 0.01 e in the median, and by about 0.3 e at most, in perchlorates, where our DFT code's match a calculation with all the electrons."}, "notes": ["Sites are numbered by element in the order of the structure's list, and are given only where an element's atoms differ by 0.05 e or more.", "A Bader charge is not an oxidation state: in a salt it's usually smaller, and in an alloy it also counts how the atoms share the space.", "Our own script averages the atoms' charges, and gives any maximum of the density on a bond between two like atoms of a non-metal or metalloid to those atoms.", "The values leave out spin–orbit coupling.", "The remaining notes are on the crystal's structure and ground state.", "The gap in r²SCAN+rVV10 is typically 20 to 30% too narrow, by our tests.", "With spin–orbit coupling a gap in r²SCAN+rVV10 is usually too narrow, so it needn't be nearer the real one than the gap without.", "r²SCAN+rVV10 can choose the wrong magnetic order, or give one to a crystal that really has none."], "caution": "The crystal's structure or ground state is in some doubt; see the notes after the results.", "values": {"mean_charges_e": {"Cs": 0.77, "Ag": 0.11, "Gd": 1.75, "Te": -0.92}, "charges_of_unlike_sites_e": {"Ag1": 0.06, "Ag2": 0.14, "Te1": -0.87, "Te2": -0.98, "Te3": -0.88}, "mean_basin_volumes_Å3": {"Cs": 36.9, "Ag": 23.0, "Gd": 18.8, "Te": 39.9}}, "structure": {"cell": {"a": 4.556, "b": 16.175, "c": 18.611}, "sites": [["Cs", "4c", 0, 0.0573, 0.25], ["Ag", "4c", 0, 0.3407, 0.25], ["Ag", "8f", 0, 0.4169, 0.5317], ["Gd", "8f", 0, 0.1922, 0.594], ["Te", "4c", 0, 0.7442, 0.25], ["Te", "8f", 0, 0.1749, 0.0719], ["Te", "8f", 0, 0.4372, 0.1197]], "relaxed_in": "r²SCAN+rVV10", "starting_structure": "a measured one from the Crystallography Open Database"}, "ground_state": {"method": "r²SCAN+rVV10", "program": "our DFT code", "energy_above_hull_meV_per_atom": 0, "magnetic_order": "antiferromagnetic"}, "notes_on_the_results": {"notes": ["The remaining notes are on the crystal's structure and ground state.", "The ground state's band edges weren't searched for again with spin–orbit coupling, so its gap with that may be too wide."]}, "run_times": {"this_property": ["Our DFT code, r²SCAN+rVV10 single point with Bader charges (44 atoms, 48 k-points, spin-polarised): 11 min on 16 vCPUs (AMD EPYC)."]}}